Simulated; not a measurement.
{"formula": "C9H15N9OZn", "space_group": "Cc", "property": "relaxed structure and formation energy", "method": {"name": "r²SCAN+rVV10", "program": "dft", "known_error": "On molecular and organic crystals with hydrogen in our tests, none with a Hubbard U, it put 14 formation energies 0.1 eV per atom below their measured enthalpies, and made volumes 5% too small, on average. Its competing phases and elements may have used one too. Put on one zero, their energies agreed within 0.13 meV per atom in nine of ten, but about one magnetic run in fifty ended in another state."}, "notes": ["The hull is built from a list of measured and predicted phases of these elements, in the same method. Most of those were relaxed by a learned potential and then loosely by DFT, which in a few left the potential's cell as it was.", "The formation energy leaves out zero-point energy, which matters with so much hydrogen.", "An organic compound can lie far above the hull and still keep, since its bonds change only over high barriers.", "The groups are judged by their atoms' distances, and leave out bonds to metals.", "A label such as C1 counts that element's sites, in the structure's order.", "The formation energy is relative to hcp Zn, graphite, O₂ molecules, N₂ molecules and H₂ molecules.", "Our list of phases has no other structure of this formula, so none was compared.", "The gap in r²SCAN+rVV10 is typically 20 to 30% too narrow, by our tests."], "caution": "Some of these results are doubtful; see the notes after them.", "values": {"formation_energy_eV_per_atom": -0.127, "energy_above_hull_meV_per_atom": 192, "cohesive_energy_eV_per_atom": 4.47, "band_gap_eV": 4.77, "gap_is_direct": true, "least_direct_gap_eV": 4.77, "density_g_per_cm3": 1.69, "volume_Å3_per_atom": 9.3, "magnetic_order": "none", "covalent_groups_of_non_metals_per_formula_unit": {"C5H9NO": 1, "C2H3N4": 2}, "dimensions_of_bonding": 3, "is_polar": true, "nearest_neighbours_Å": {"C–H": 1.09, "C–O": 1.24, "N–N": 1.29, "C–N": 1.33, "Zn–N": 1.97}, "neighbours": {"Zn": "4 N at 1.97 to 2.11 Å and 1 O at 2.46 Å [distorted ZnN₄O trigonal bipyramid]", "C1": "3 H at 1.09 Å and 1 N at 1.44 Å", "C2": "1 O at 1.24 Å, 1 N at 1.34 Å (O–C–N 125°) and 1 C at 1.51 Å", "C3": "2 H at 1.09 Å (108° apart), 1 N at 1.45 Å and 1 C at 1.54 Å (N–C–C 104°)", "C4 and C6": "2 H at 1.09 Å (108° apart) and 2 C at 1.51 to 1.54 Å (C–C–C 105°)", "C5 and C9": "2 N at 1.33 to 1.34 Å (108 to 109° apart) and 1 C at 1.48 Å", "C7 and C8": "3 H at 1.09 Å and 1 C at 1.48 Å", "O": "1 C at 1.24 Å and 1 Zn at 2.46 Å (C–O–Zn 130°)", "N1, N2, N7 and N9": "1 C at 1.33 to 1.34 Å, 1 N at 1.35 Å (C–N–N 107°) and 1 Zn at 1.97 to 2.11 Å", "N3, N4, N6 and N8": "2 N at 1.29 to 1.35 Å (109° apart)", "N5": "3 C (1 at 1.34, 1 at 1.44 and 1 at 1.45 Å)", "H1, H2, H3, H4, H5, H6, H7, H8, H9, H10, H11, H12, H13, H14 and H15": "1 C at 1.09 Å"}, "lowest_mixture_of_other_formulas": [{"formula": "C3H6N6", "space_group": "P2_1/c", "share_of_atoms": 0.429, "formation_energy_eV_per_atom": -0.23}, {"formula": "NH3", "space_group": "P2_13", "share_of_atoms": 0.343, "formation_energy_eV_per_atom": -0.365, "structure_is_from": "the Materials Project"}, {"formula": "C", "share_of_atoms": 0.171}, {"formula": "ZnO", "space_group": "P6_3mc", "share_of_atoms": 0.057, "formation_energy_eV_per_atom": -1.665, "structure_is_from": "the Materials Project"}], "energy_above_that_mixture_meV_per_atom": 192}, "structure": {"cell": {"a": 12.701, "b": 13.66, "c": 8.909, "beta": 122.56}, "sites": [["Zn", "4a", 0.0025, 0.1564, -0.0064], ["C", "4a", 0.024, 0.4149, 0.5706], ["C", "4a", 0.1018, 0.2632, 0.7475], ["C", "4a", 0.2085, 0.3196, 0.6156], ["C", "4a", 0.2099, 0.1932, 0.8104], ["C", "4a", 0.2657, 0.2183, 0.2766], ["C", "4a", 0.2884, 0.2362, 0.7422], ["C", "4a", 0.3217, 0.1194, 0.3234], ["C", "4a", 0.3634, 0.4337, 0.0486], ["C", "4a", 0.4618, 0.4892, 0.204], ["O", "4a", 0.0168, 0.2566, 0.7761], ["N", "4a", 0.005, 0.0775, 0.1989], ["N", "4a", 0.0197, 0.0397, 0.8737], ["N", "4a", 0.0897, 0.1027, 0.3693], ["N", "4a", 0.0986, 0.033, 0.4734], ["N", "4a", 0.111, 0.3348, 0.6519], ["N", "4a", 0.1338, 0.3376, 0.1589], ["N", "4a", 0.1462, 0.2396, 0.1576], ["N", "4a", 0.2411, 0.3749, 0.2735], ["N", "4a", 0.3259, 0.302, 0.3492], ["H", "4a", 0.0729, 0.4848, 0.6171], ["H", "4a", 0.1654, 0.299, 0.4759], ["H", "4a", 0.1727, 0.1208, 0.7549], ["H", "4a", 0.261, 0.3872, 0.6386], ["H", "4a", 0.2609, 0.1872, 0.9554], ["H", "4a", 0.2648, 0.0676, 0.2164], ["H", "4a", 0.271, 0.4568, 0.0159], ["H", "4a", 0.3082, 0.1817, 0.6714], ["H", "4a", 0.3681, 0.448, 0.9322], ["H", "4a", 0.3261, 0.0934, 0.4427], ["H", "4a", 0.3774, 0.2645, 0.8517], ["H", "4a", 0.4164, 0.1221, 0.3516], ["H", "4a", 0.374, 0.3559, 0.0792], ["H", "4a", 0.4547, 0.091, 0.1064], ["H", "4a", 0.477, 0.0881, 0.9255]], "relaxed_in": "r²SCAN+rVV10", "before_relaxation": {"source": "a measured one from the Crystallography Open Database", "space_group": "Cc", "cell": {"a": 12.989, "b": 13.822, "c": 9.277, "beta": 124.43}, "sites": [["Zn", "4a", 0, 0.1502, 0], ["C", "4a", 0.029, 0.4153, 0.5834], ["C", "4a", 0.1045, 0.2666, 0.7457], ["C", "4a", 0.2066, 0.3214, 0.6266], ["C", "4a", 0.2099, 0.1955, 0.8002], ["C", "4a", 0.2646, 0.2167, 0.274], ["C", "4a", 0.2841, 0.2382, 0.7387], ["C", "4a", 0.3257, 0.1198, 0.3161], ["C", "4a", 0.3618, 0.4304, 0.0502], ["C", "4a", 0.461, 0.4872, 0.2083], ["O", "4a", 0.0239, 0.2603, 0.7767], ["N", "4a", 0.0051, 0.0718, 0.197], ["N", "4a", 0.0145, 0.0395, 0.8735], ["N", "4a", 0.0911, 0.0977, 0.3656], ["N", "4a", 0.0949, 0.0335, 0.4703], ["N", "4a", 0.1136, 0.335, 0.6504], ["N", "4a", 0.1293, 0.3323, 0.1637], ["N", "4a", 0.1469, 0.2336, 0.1607], ["N", "4a", 0.2358, 0.3713, 0.278], ["N", "4a", 0.3251, 0.3006, 0.3492], ["H", "4a", 0.0754, 0.4746, 0.6253], ["H", "4a", 0.1717, 0.3074, 0.5048], ["H", "4a", 0.1768, 0.1328, 0.7464], ["H", "4a", 0.2574, 0.3793, 0.6595], ["H", "4a", 0.2614, 0.1875, 0.9262], ["H", "4a", 0.2644, 0.0714, 0.245], ["H", "4a", 0.2898, 0.4231, 0.0536], ["H", "4a", 0.2964, 0.1915, 0.6718], ["H", "4a", 0.3389, 0.4643, 0.9457], ["H", "4a", 0.3629, 0.1054, 0.4373], ["H", "4a", 0.3649, 0.2602, 0.8366], ["H", "4a", 0.3891, 0.1202, 0.2931], ["H", "4a", 0.3939, 0.3677, 0.0509], ["H", "4a", 0.4744, 0.0894, 0.1219], ["H", "4a", 0.4805, 0.0856, 0.958]]}}, "measured": ["Measured at an unlisted temperature: a = 12.989 Å, b = 13.822 Å, c = 9.277 Å and β = 124.43° (Wang et al., Dalton transactions, 2014; COD 7029058). The relaxed volume is 5.2% smaller. In the measured cell, the relaxed fractional coordinates put every atom but H within 0.12 Å of its measured place, and every H within 0.55 Å. A measured place of H is often rough, above all where it was found with X-rays, which hardly see H and put it too near the atom that it is bonded to."], "notes_on_the_results": {"notes": ["DFT reaches this structure both by itself and after a learned potential has taken the relaxation's first steps. No distortion of lower symmetry was looked for, except any that an order of spins or orbitals brings, so the crystal may be unstable against one.", "Its volume ends 5% smaller than in the measured structure from which it began.", "No moments survive from a start with parallel spins.", "The band gap is direct, at Γ."]}, "run_times": {"relaxation_and_ground_state": ["The learned potential PET-MAD, first guess at the structure, which DFT may not use (70 atoms): 63 s on 4 vCPUs (AMD EPYC).", "r²SCAN+rVV10 single point, 2 runs (70 atoms, 16 k-points, spin-polarised): 28 to 29 s each on 16 vCPUs (AMD EPYC).", "r²SCAN+rVV10 relaxation, 4 runs (70 atoms): from 17 s (16 k-points, 2 steps) to 73 s (16 k-points, 14 steps) on 16 vCPUs, summing to 3.4 min.", "r²SCAN+rVV10 single point with band energies, 2 runs (70 atoms, 16 k-points): 26 s (bands at 20 k-points) and 43 s (bands at 44 k-points) on 16 vCPUs (AMD EPYC).", "Together these used 91 vCPU-minutes."]}}